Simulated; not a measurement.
{"formula": "Rb2ZrCl6", "space_group": "Fm-3m", "property": "surface energy and band edges", "of": {"face": "(1 1 1)", "termination": "RbCl3, with Zr at 1.43 Å beneath it as cut"}, "method": {"name": "r²SCAN+rVV10 on a slab, with HSE06 for the band edges that are marked so", "program": "dft", "known_error": "In our tests on ten faces, ionisation energies were on average 0.4 eV off in HSE06 and 0.8 in r²SCAN, and up to 1.1 and 1.7 too low (MgO), and seven faces' affinities 0.3 and 0.4 eV off on average, and up to 0.9 and 1.2; the surface energy is untested."}, "notes": ["The cut breaks 13.7 Rb–Cl (3.55 Å) bonds per nm², for the two new faces together.", "The slab is bare and stoichiometric. A learned potential (PET-OMat) chose its cut and starting positions, from which r²SCAN+rVV10 relaxed it, with its middle held. A reconstruction may have been missed.", "The remaining notes are on the crystal's structure and ground state.", "The gap of a halide in r²SCAN+rVV10 is typically 25 to 35% too narrow, by our tests."], "structure": {"cell": {"a": 10.053}, "sites": [["Rb", "8c", 0.25, 0.25, 0.25], ["Zr", "4a", 0, 0, 0], ["Cl", "24e", 0.2454, 0, 0]], "relaxed_in": "r²SCAN+rVV10", "starting_structure": "a measured one from the Crystallography Open Database", "slab": {"atoms": 36, "thickness_A": 23.2, "surface_cell": {"a": 7.11, "b": 7.11, "gamma": 120.0}}}, "values": {"surface_energy_J_per_m2": 0.15, "ionisation_energy_eV": 7.15, "electron_affinity_eV": 3.2, "ionisation_energy_hse06_eV": 7.72, "electron_affinity_hse06_eV": 2.88, "gap_at_face_eV": 3.94, "tensile_surface_stress_averaged_over_directions_N_per_m": 0.0, "outer_atoms_move_out_from_slab_middle_A": {"Cl": 0.01, "Rb": -0.23}}, "ground_state": {"method": "r²SCAN+rVV10", "program": "dft", "energy_above_hull_meV_per_atom": 0, "magnetic_order": "none"}, "run_times": {"this_property": ["The learned potential PET-OMat, first guess at the structure, which DFT may not use (9 atoms): 10 s on 4 vCPUs (AMD EPYC).", "The learned potential PET-OMat, screening and relaxations of candidate slabs, 3 runs (at most 128 atoms): from 80 s (1 face) to 5.0 min (7 faces) on 16 vCPUs (AMD EPYC), summing to 8.7 min.", "r²SCAN+rVV10 relaxation in a fixed cell, 6 runs (cell with vacuum): from 15 s (27 atoms, 9 k-points, 6 steps) to 50 s (72 atoms, 9 k-points, 4 steps) on 16 vCPUs (AMD EPYC), summing to 2.5 min.", "r²SCAN+rVV10 single point, 8 runs: from 8 s (9 atoms, 45 k-points) to 27 s (27 atoms, 9 k-points, cell with vacuum) on 4 vCPUs (AMD EPYC), summing to 2.5 min.", "r²SCAN+rVV10 single point, 4 runs (cell with vacuum): from 13 s (45 atoms, 6 k-points) to 36 s (72 atoms, 9 k-points) on 16 vCPUs (AMD EPYC), summing to 91 s.", "r²SCAN+rVV10 single point with band energies, 3 runs (cell with vacuum): from 17 s (36 atoms, 9 k-points, bands at 7 k-points) to 80 s (72 atoms, 9 k-points, bands at 15 k-points) on 16 vCPUs (AMD EPYC), summing to 2.0 min.", "r²SCAN+rVV10 single point with band energies (9 atoms, 3×3×3 k-mesh, bands at 1 k-point): 6 s on 4 vCPUs (AMD EPYC).", "HSE06 single point, 4 runs: from 7 s (9 atoms, 3×3×3 k-mesh) to 60 s (45 atoms, 2 k-points, cell with vacuum) on 16 vCPUs (AMD EPYC), summing to 2.0 min.", "Together these used 4.6 vCPU-hours.", "These runs were for 3 cuts of its faces together."]}}